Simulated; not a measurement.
{"series": "elimination from an adsorbed fragment, as the site's atoms change (reaction: Ga(CH₃)₂* + H* → GaCH₃* + CH₄(g); crystal: Si; face: (110); cover of the other sites: H; site: two bonded surface atoms)", "what_changes": "the site's atoms", "about": "These values are gathered from the members' own records, and the series may have further members that aren't given here. A pair of members is compared in the methods that have both. The methods disagree on it if two put it in opposite orders, each by more than any stated margin, and it's otherwise too close to tell if one is within that margin. Signs are counted likewise. A percentage is null where the mean size is within the margin. Agreement between methods doesn't show that they're right.", "quantities": [{"quantity": "the barrier from the lowest earlier minimum on the surface to the saddle, in eV", "methods_and_checks": ["Plane-wave PAW DFT on slabs in VASP 6.6.1, with no zero-point terms. A learned potential proposed the structures, r²SCAN+rVV10 converged them, and any other method is a single point on those. This sort of step hasn't been checked against measurements. Where 17 of our saddles' energies from the gas were set against experiments, mostly for small molecules on silicon and metals, r²SCAN+rVV10 was off by 0.38 eV on average (70% of their mean size), and too low in 16. On the same structures the error was 0.30 eV (55%) in rev-vdW-DF2, 0.28 eV (51%) in RPBE. These checks, and any counts of repeated searches, are from calculations in our DFT code, another code. On our DFT code's structures for 81 cases, VASP's barriers and energies differed from that code's by a mean 0.016 eV in r²SCAN+rVV10 (1.4% of their mean size), by 0.009 eV or less in HSE06-D3(BJ) and RPBE (under 1%), and by 0.031 eV in rev-vdW-DF2 (3%). In the 38 quickest of 64 cases that were repeated whole, r²SCAN+rVV10's values differed by a median 0.013 eV (1%). But three of those searches ended with another path or site, and had values up to fourfold, or 1.5 eV, apart. RPBE has no dispersion term, so can put a state that dispersion binds, as it does a large adsorbed molecule, far too high. The methods' agreement is therefore also counted without it. A value “on a cluster” is a hybrid's on the slab, corrected to the named method on a cluster that is cut from it, and so isn't independent of that hybrid's."], "members": [{"member": "at two bonded surface atoms (Ge–Ga(CH₃)₂ and Ge–H)", "r²SCAN+rVV10": 1.79, "CCSD(T) on a cluster": 2.12, "HSE06-D3(BJ)": 1.91, "rev-vdW-DF2": 1.69, "RPBE": 1.75, "ωB97M-V on a cluster": 2.16}, {"member": "at two bonded surface atoms (Si–Ga(CH₃)₂ and Si–H)", "r²SCAN+rVV10": 2.02, "CCSD(T) on a cluster": 2.37, "HSE06-D3(BJ)": 2.11, "rev-vdW-DF2": 1.93, "RPBE": 2.0, "ωB97M-V on a cluster": 2.37}], "agreement": {"margin": 0.03, "all methods but CCSD(T) on a cluster and RPBE and ωB97M-V on a cluster": {"on_each_member's_sign": {"agree": 2, "disagree": 0}, "on_each_pair's_order": {"agree": 1, "disagree": 0}}, "all methods": {"on_each_member's_sign": {"agree": 2, "disagree": 0}, "on_each_pair's_order": {"agree": 1, "disagree": 0}}, "HSE06-D3(BJ) against r²SCAN+rVV10": {"on_each_member's_sign": {"agree": 2, "disagree": 0}, "on_each_pair's_order": {"agree": 1, "disagree": 0}, "mean_difference": 0.105, "mean_absolute_difference_as_percent_of_the_mean_size": 5.5, "mean_absolute_difference_in_changes_between_members_as_percent_of_their_mean_size": 13.0}, "rev-vdW-DF2 against r²SCAN+rVV10": {"on_each_member's_sign": {"agree": 2, "disagree": 0}, "on_each_pair's_order": {"agree": 1, "disagree": 0}, "mean_difference": -0.095, "mean_absolute_difference_as_percent_of_the_mean_size": 5.0, "mean_absolute_difference_in_changes_between_members_as_percent_of_their_mean_size": 4.3}, "CCSD(T) on a cluster against r²SCAN+rVV10": {"on_each_member's_sign": {"agree": 2, "disagree": 0}, "on_each_pair's_order": {"agree": 1, "disagree": 0}, "mean_difference": 0.34, "mean_absolute_difference_as_percent_of_the_mean_size": 17.8, "mean_absolute_difference_in_changes_between_members_as_percent_of_their_mean_size": 8.7}, "RPBE against r²SCAN+rVV10": {"on_each_member's_sign": {"agree": 2, "disagree": 0}, "on_each_pair's_order": {"agree": 1, "disagree": 0}, "mean_difference": -0.03, "mean_absolute_difference_as_percent_of_the_mean_size": 1.6, "mean_absolute_difference_in_changes_between_members_as_percent_of_their_mean_size": 8.7}, "ωB97M-V on a cluster against r²SCAN+rVV10": {"on_each_member's_sign": {"agree": 2, "disagree": 0}, "on_each_pair's_order": {"agree": 1, "disagree": 0}, "mean_difference": 0.36, "mean_absolute_difference_as_percent_of_the_mean_size": 18.9, "mean_absolute_difference_in_changes_between_members_as_percent_of_their_mean_size": 8.7}}}, {"quantity": "the largest rise on the whole way from the reactants to the products, any desorption included, in eV", "methods_and_checks": ["Plane-wave PAW DFT on slabs in VASP 6.6.1, with no zero-point terms. A learned potential proposed the structures, r²SCAN+rVV10 converged them, and any other method is a single point on those. This sort of step hasn't been checked against measurements. Where 17 of our saddles' energies from the gas were set against experiments, mostly for small molecules on silicon and metals, r²SCAN+rVV10 was off by 0.38 eV on average (70% of their mean size), and too low in 16. On the same structures the error was 0.30 eV (55%) in rev-vdW-DF2, 0.28 eV (51%) in RPBE. These checks, and any counts of repeated searches, are from calculations in our DFT code, another code. On our DFT code's structures for 81 cases, VASP's barriers and energies differed from that code's by a mean 0.016 eV in r²SCAN+rVV10 (1.4% of their mean size), by 0.009 eV or less in HSE06-D3(BJ) and RPBE (under 1%), and by 0.031 eV in rev-vdW-DF2 (3%). In the 38 quickest of 64 cases that were repeated whole, r²SCAN+rVV10's values differed by a median 0.013 eV (1%). But three of those searches ended with another path or site, and had values up to fourfold, or 1.5 eV, apart. RPBE has no dispersion term, so can put a state that dispersion binds, as it does a large adsorbed molecule, far too high. The methods' agreement is therefore also counted without it. A value “on a cluster” is a hybrid's on the slab, corrected to the named method on a cluster that is cut from it, and so isn't independent of that hybrid's."], "members": [{"member": "at two bonded surface atoms (Ge–Ga(CH₃)₂ and Ge–H)", "r²SCAN+rVV10": 1.79, "CCSD(T) on a cluster": 2.12, "HSE06-D3(BJ)": 1.91, "rev-vdW-DF2": 1.69, "RPBE": 1.75, "ωB97M-V on a cluster": 2.16}, {"member": "at two bonded surface atoms (Si–Ga(CH₃)₂ and Si–H)", "r²SCAN+rVV10": 2.02, "CCSD(T) on a cluster": 2.37, "HSE06-D3(BJ)": 2.11, "rev-vdW-DF2": 1.93, "RPBE": 2.0, "ωB97M-V on a cluster": 2.37}], "agreement": {"margin": 0.03, "all methods but CCSD(T) on a cluster and RPBE and ωB97M-V on a cluster": {"on_each_member's_sign": {"agree": 2, "disagree": 0}, "on_each_pair's_order": {"agree": 1, "disagree": 0}}, "all methods": {"on_each_member's_sign": {"agree": 2, "disagree": 0}, "on_each_pair's_order": {"agree": 1, "disagree": 0}}, "HSE06-D3(BJ) against r²SCAN+rVV10": {"on_each_member's_sign": {"agree": 2, "disagree": 0}, "on_each_pair's_order": {"agree": 1, "disagree": 0}, "mean_difference": 0.105, "mean_absolute_difference_as_percent_of_the_mean_size": 5.5, "mean_absolute_difference_in_changes_between_members_as_percent_of_their_mean_size": 13.0}, "rev-vdW-DF2 against r²SCAN+rVV10": {"on_each_member's_sign": {"agree": 2, "disagree": 0}, "on_each_pair's_order": {"agree": 1, "disagree": 0}, "mean_difference": -0.095, "mean_absolute_difference_as_percent_of_the_mean_size": 5.0, "mean_absolute_difference_in_changes_between_members_as_percent_of_their_mean_size": 4.3}, "CCSD(T) on a cluster against r²SCAN+rVV10": {"on_each_member's_sign": {"agree": 2, "disagree": 0}, "on_each_pair's_order": {"agree": 1, "disagree": 0}, "mean_difference": 0.34, "mean_absolute_difference_as_percent_of_the_mean_size": 17.8, "mean_absolute_difference_in_changes_between_members_as_percent_of_their_mean_size": 8.7}, "RPBE against r²SCAN+rVV10": {"on_each_member's_sign": {"agree": 2, "disagree": 0}, "on_each_pair's_order": {"agree": 1, "disagree": 0}, "mean_difference": -0.03, "mean_absolute_difference_as_percent_of_the_mean_size": 1.6, "mean_absolute_difference_in_changes_between_members_as_percent_of_their_mean_size": 8.7}, "ωB97M-V on a cluster against r²SCAN+rVV10": {"on_each_member's_sign": {"agree": 2, "disagree": 0}, "on_each_pair's_order": {"agree": 1, "disagree": 0}, "mean_difference": 0.36, "mean_absolute_difference_as_percent_of_the_mean_size": 18.9, "mean_absolute_difference_in_changes_between_members_as_percent_of_their_mean_size": 8.7}}}, {"quantity": "the reaction energy, in eV", "methods_and_checks": ["Plane-wave PAW DFT on slabs in VASP 6.6.1, with no zero-point terms. A learned potential proposed the structures, r²SCAN+rVV10 converged them, and any other method is a single point on those. This sort of step hasn't been checked against measurements. Where 17 of our saddles' energies from the gas were set against experiments, mostly for small molecules on silicon and metals, r²SCAN+rVV10 was off by 0.38 eV on average (70% of their mean size), and too low in 16. On the same structures the error was 0.30 eV (55%) in rev-vdW-DF2, 0.28 eV (51%) in RPBE. These checks, and any counts of repeated searches, are from calculations in our DFT code, another code. On our DFT code's structures for 81 cases, VASP's barriers and energies differed from that code's by a mean 0.016 eV in r²SCAN+rVV10 (1.4% of their mean size), by 0.009 eV or less in HSE06-D3(BJ) and RPBE (under 1%), and by 0.031 eV in rev-vdW-DF2 (3%). In the 38 quickest of 64 cases that were repeated whole, r²SCAN+rVV10's values differed by a median 0.013 eV (1%). But three of those searches ended with another path or site, and had values up to fourfold, or 1.5 eV, apart. RPBE has no dispersion term, so can put a state that dispersion binds, as it does a large adsorbed molecule, far too high. The methods' agreement is therefore also counted without it. A value “on a cluster” is a hybrid's on the slab, corrected to the named method on a cluster that is cut from it, and so isn't independent of that hybrid's."], "members": [{"member": "at two bonded surface atoms (Ge–Ga(CH₃)₂ and Ge–H)", "r²SCAN+rVV10": 0.71, "HSE06-D3(BJ)": 0.68, "rev-vdW-DF2": 0.45, "RPBE": 0.17}, {"member": "at two bonded surface atoms (Si–Ga(CH₃)₂ and Si–H)", "r²SCAN+rVV10": 0.97, "CCSD(T) on a cluster": 1.14, "HSE06-D3(BJ)": 1.05, "rev-vdW-DF2": 0.9, "RPBE": 0.5, "ωB97M-V on a cluster": 1.17}], "agreement": {"margin": 0.03, "all methods but RPBE and CCSD(T) on a cluster and ωB97M-V on a cluster": {"on_each_member's_sign": {"agree": 2, "disagree": 0}, "on_each_pair's_order": {"agree": 1, "disagree": 0}}, "all methods": {"on_each_member's_sign": {"agree": 2, "disagree": 0}, "on_each_pair's_order": {"agree": 1, "disagree": 0}}, "HSE06-D3(BJ) against r²SCAN+rVV10": {"on_each_member's_sign": {"agree": 2, "disagree": 0}, "on_each_pair's_order": {"agree": 1, "disagree": 0}, "mean_difference": 0.025, "mean_absolute_difference_as_percent_of_the_mean_size": 6.5, "mean_absolute_difference_in_changes_between_members_as_percent_of_their_mean_size": 42.3}, "rev-vdW-DF2 against r²SCAN+rVV10": {"on_each_member's_sign": {"agree": 2, "disagree": 0}, "on_each_pair's_order": {"agree": 1, "disagree": 0}, "mean_difference": -0.165, "mean_absolute_difference_as_percent_of_the_mean_size": 19.6, "mean_absolute_difference_in_changes_between_members_as_percent_of_their_mean_size": 73.1}, "RPBE against r²SCAN+rVV10": {"on_each_member's_sign": {"agree": 2, "disagree": 0}, "on_each_pair's_order": {"agree": 1, "disagree": 0}, "mean_difference": -0.505, "mean_absolute_difference_as_percent_of_the_mean_size": 60.1, "mean_absolute_difference_in_changes_between_members_as_percent_of_their_mean_size": 26.9}}}]}